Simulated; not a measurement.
{"formula": "SrCu2O2", "space_group": "I4_1/amd", "property": "point defect", "of": {"defect": "Tm on Sr's site"}, "method": {"name": "HSE06 supercell at one k-point, with the atoms held where r²SCAN left them after a search in PBEsol, and corrected for its size, with the 4f electrons of Tm held in the core, as many as Tm³⁺ has", "program": "VASP 6.6.1, with our DFT code for the band gap and the permittivities, and pydefect 0.10.1 for the correction", "known_error": "This sort of defect wasn't checked systematically, but donors' levels deeper than 0.1 eV were 0.3 eV from measured ones on average, and anion vacancies' 0.5 eV; any level at which the 4f shell of Tm gains or loses an electron is missing, and so is any charge that needs one."}, "notes": ["Charges from +1 to −1 were calculated, in a supercell of 50 atoms whose images lie 9.8 Å apart. There, at one mean-value k-point, away from Γ, VASP relaxed eight defect structures with PBEsol, and then, with r²SCAN, the best at each charge that the defect held. A relaxation stops, often at its first step in the second functional, once it is predicted to gain under 4 meV more in the first or 8 meV in the second, and that gain is counted. One that runs out of steps may have up to 50 meV left. The size correction (after Kumagai and Oba) uses a static permittivity of 8.8 to 15.9 by axis.", "The 4f electrons of Tm are held in the core, so any band edge, level or trapping that they would bring is left out.", "The remaining notes are on the crystal's structure and ground state.", "r²SCAN binds monovalent Cu in oxides too weakly against divalent Cu and the metal, by about 0.1 eV for each Cu atom in our test against measurement. So it makes Cu₂O unstable against CuO and Cu, though the real one is stable.", "r²SCAN puts Cu's and Ag's filled d levels too high, so such a compound's gap is typically 0.8 to 1.5 eV too narrow, and can close."], "caution": "Some of these results are doubtful; see the notes after them.", "values": {"host_band_gap_eV": 3.19, "stable_charges": [1, -1], "further_charges_may_be_stable": true, "transition_levels": [{"charges": "+1/-1", "above_valence_band_eV": 3.14, "below_conduction_band_eV": 0.05}]}, "structure": {"origin_choice": 2, "cell": {"a": 5.459, "c": 9.795}, "sites": [["Sr", "4a", 0, 0.75, 0.125], ["Cu", "8d", 0, 0, 0.5], ["O", "8e", 0, 0.25, 0.1251]], "relaxed_in": "r²SCAN", "starting_structure": "a calculated one from the Materials Project"}, "ground_state": {"method": "r²SCAN", "program": "our DFT code", "energy_above_hull_meV_per_atom": 29, "magnetic_order": "none"}, "notes_on_the_results": {"notes": ["VASP then ran HSE06 on two of the defect's structures and on the perfect cell, with the atoms held. Those are the states that were stable in r²SCAN or might become so, and the hybrid hasn't tested any other charge. The valence-band top is the perfect cell's highest level, moved by r²SCAN's step from its k-point to the true top, and the gap of 3.2 eV is HSE06's by our DFT code.", "As the Fermi level rises through the gap, the defect's charge goes from +1 to −1. (+1/−1) lies 3.14 eV above the valence-band top and 0.05 eV below the conduction-band bottom. It takes more than one electron at once, but there the charge 0 lies 0.02 eV higher by a hydrogen-like estimate, so near that a negative U isn't shown.", "Counting from the valence-band top, the study from r²SCAN's energies, in the same gap, has (+1/−1) at 3.04 eV.", "At a charge of +1, it has 6 O at 2.25 to 2.32 Å, where Sr had 6 O at 2.45 to 2.73 Å. At a charge of −1, it has 6 O at 2.13 to 2.35 Å, where Sr had 6 O at 2.45 to 2.73 Å, and one O atom has moved 0.8 Å towards the defect's site.", "This Tm has its usual valence at a charge of +1, so at −1 the last electrons may be trapped on the host's atoms beside it. Places off the site weren't searched at a charge of +1, and so small an ion may lie lower at one. Only the nearest neighbours are listed, so longer bonds may be left out.", "The level (+1/−1) lies so near the conduction-band bottom that the charge −1 may not be stable. HSE06 often makes so wide a gap too narrow, by a few tenths of an eV or, in the widest, by over 2 eV, so levels may lie further from one edge or both than is given, and one just inside the true gap may be missed."]}, "run_times": {"this_property": ["Our DFT code, r²SCAN single point (10 atoms, 75 k-points): 5 s on 4 vCPUs (Intel Xeon Platinum 8488C).", "Our DFT code, HSE06 single point (10 atoms, 75 k-points): 12 s on 16 vCPUs (AMD EPYC).", "Our DFT code, r²SCAN single point with band energies (10 atoms, 147 k-points, bands at 4 k-points): 7 s on 4 vCPUs (AMD EPYC).", "Our DFT code, r²SCAN DFPT Γ-point phonons, permittivity and Born charges with their ground state (10 atoms, 5×5×5 k-mesh, further k-points of its own for the field's response): 24 s on 16 vCPUs (AMD EPYC).", "pydefect, finite-size charge corrections, 9 runs: 2 to 3 s each on 4 vCPUs, summing to 22 s.", "Its runs, timed or not, include those on the perfect crystal, and the semilocal search for the defect's structures."]}}